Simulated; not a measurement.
{"formula": "Ag2Co3F8", "space_group": "C2/m", "property": "infrared spectrum", "method": {"name": "r²SCAN+U (U = 2.3 eV on Co), from the harmonic vibrations at Γ and the Born charges, with those charges from Berry phases, and with the electronic permittivity in HSE06", "program": "dft", "known_error": "In our tests of r²SCAN on 200 measured infrared and Raman lines of 41 crystals, half of the frequencies were within 1.6% and nine in ten within 7%, soft ones worst, but no intensity was compared with a measurement; none of those tests was on a magnet."}, "notes": ["In our tests HSE06's electronic permittivity was 5% below the measured one in MnO, and 7 to 25% below PBEsol+U's in four oxides.", "By symmetry, the optical modes are 10Ag + 8Bg, seen in Raman spectra alone; and 7Au + 11Bu, seen in infrared spectra alone.", "Only a few kinds of bond are examined in naming a mode's motion, so it may also stretch others.", "The lines are at their harmonic, transverse frequencies. Stability away from Γ wasn't calculated. Intensities are areas, averaged over directions and for a mole of the formula as it's written. A relative one has the largest as 100, and is null where symmetry forbids the line. Brackets give the direction of the field that is absorbed. Only the main shares of the kinetic energy are given.", "The remaining notes are on the crystal's structure and ground state.", "In our tests on five chlorides and bromides, the gap in r²SCAN with a U was up to 1.5 eV too narrow. We have tested no fluoride, whose gap may be several eV too narrow.", "r²SCAN+U can choose the wrong magnetic order, or give one to a crystal that really has none."], "caution": "Some of these results are doubtful; see the notes after them.", "values": {"infrared_active_lines": 18, "strongest_line_cm-1": 368, "its_intensity_km_per_mol": 586, "total_intensity_km_per_mol": 2560, "highest_polar_longitudinal_frequency_cm-1": 480, "lines": [{"frequency_cm-1": 45, "symmetry": "Bg", "relative_intensity": null, "raman_active": true, "kinetic_energy": "Ag 72%, Co 17%"}, {"frequency_cm-1": 68, "symmetry": "Ag", "relative_intensity": null, "raman_active": true, "kinetic_energy": "Ag 95%"}, {"frequency_cm-1": 72, "symmetry": "Au (∥ b)", "relative_intensity": 5, "raman_active": false, "kinetic_energy": "Ag 56%, Co 26%, F 18%"}, {"frequency_cm-1": 73, "symmetry": "Bu (⊥ b)", "relative_intensity": 8, "raman_active": false, "kinetic_energy": "Co 38%, Ag 33%, F 30%"}, {"frequency_cm-1": 75, "symmetry": "Bg", "relative_intensity": null, "raman_active": true, "kinetic_energy": "F 76%"}, {"frequency_cm-1": 86, "symmetry": "Ag", "relative_intensity": null, "raman_active": true, "kinetic_energy": "Ag 94%"}, {"frequency_cm-1": 95, "symmetry": "Bu (⊥ b)", "relative_intensity": 13, "raman_active": false, "kinetic_energy": "F 46%, Ag 42%"}, {"frequency_cm-1": 129, "symmetry": "Bu (⊥ b)", "relative_intensity": 1, "raman_active": false, "kinetic_energy": "Co 53%, F 24%, Ag 23%"}, {"frequency_cm-1": 136, "symmetry": "Ag", "relative_intensity": null, "raman_active": true, "kinetic_energy": "F 93%"}, {"frequency_cm-1": 144, "symmetry": "Bg", "relative_intensity": null, "raman_active": true, "kinetic_energy": "Co 64%, F 31%"}, {"frequency_cm-1": 163, "symmetry": "Au (∥ b)", "relative_intensity": 9, "raman_active": false, "kinetic_energy": "F 69%, Co 29%"}, {"frequency_cm-1": 171, "symmetry": "Au (∥ b)", "relative_intensity": 0, "raman_active": false, "kinetic_energy": "F 52%, Co 46%"}, {"frequency_cm-1": 174, "symmetry": "Bg", "relative_intensity": null, "raman_active": true, "kinetic_energy": "Co 62%, F 28%"}, {"frequency_cm-1": 181, "symmetry": "Bu (⊥ b)", "relative_intensity": 1, "raman_active": false, "kinetic_energy": "F 68%, Co 21%"}, {"frequency_cm-1": 197, "symmetry": "Bu (⊥ b)", "relative_intensity": 7, "raman_active": false, "kinetic_energy": "F 69%, Co 23%"}, {"frequency_cm-1": 209, "symmetry": "Ag", "relative_intensity": null, "raman_active": true, "kinetic_energy": "F 99%"}, {"frequency_cm-1": 232, "symmetry": "Bg", "relative_intensity": null, "raman_active": true, "kinetic_energy": "F 98%", "motion": "stretches Co–F"}, {"frequency_cm-1": 244, "symmetry": "Ag", "relative_intensity": null, "raman_active": true, "kinetic_energy": "F 57%, Co 39%"}, {"frequency_cm-1": 246, "symmetry": "Bu (⊥ b)", "relative_intensity": 5, "raman_active": false, "kinetic_energy": "F 64%, Co 34%"}, {"frequency_cm-1": 262, "symmetry": "Ag", "relative_intensity": null, "raman_active": true, "kinetic_energy": "F 99%", "motion": "stretches Co–F"}, {"frequency_cm-1": 267, "symmetry": "Au (∥ b)", "relative_intensity": 5, "raman_active": false, "kinetic_energy": "F 97%", "motion": "stretches Co–F"}, {"frequency_cm-1": 271, "symmetry": "Bu (⊥ b)", "relative_intensity": 20, "raman_active": false, "kinetic_energy": "F 53%, Co 46%"}, {"frequency_cm-1": 296, "symmetry": "Bg", "relative_intensity": null, "raman_active": true, "kinetic_energy": "F 92%", "motion": "stretches Co–F"}, {"frequency_cm-1": 297, "symmetry": "Ag", "relative_intensity": null, "raman_active": true, "kinetic_energy": "F 67%, Co 32%"}, {"frequency_cm-1": 324, "symmetry": "Bg", "relative_intensity": null, "raman_active": true, "kinetic_energy": "F 84%, Co 16%", "motion": "stretches Co–F"}, {"frequency_cm-1": 329, "symmetry": "Bu (⊥ b)", "relative_intensity": 66, "raman_active": false, "kinetic_energy": "F 65%, Co 34%", "motion": "stretches Co–F"}, {"frequency_cm-1": 346, "symmetry": "Au (∥ b)", "relative_intensity": 89, "raman_active": false, "kinetic_energy": "F 68%, Co 32%", "motion": "stretches Co–F"}, {"frequency_cm-1": 364, "symmetry": "Bu (⊥ b)", "relative_intensity": 46, "raman_active": false, "kinetic_energy": "F 81%, Co 19%", "motion": "stretches Co–F"}, {"frequency_cm-1": 365, "symmetry": "Bg", "relative_intensity": null, "raman_active": true, "kinetic_energy": "F 79%, Co 21%", "motion": "stretches Co–F"}, {"frequency_cm-1": 368, "symmetry": "Bu (⊥ b)", "relative_intensity": 100, "raman_active": false, "kinetic_energy": "F 71%, Co 29%", "motion": "stretches Co–F"}, {"frequency_cm-1": 379, "symmetry": "Ag", "relative_intensity": null, "raman_active": true, "kinetic_energy": "F 84%, Co 16%", "motion": "stretches Co–F"}, {"frequency_cm-1": 386, "symmetry": "Au (∥ b)", "relative_intensity": 40, "raman_active": false, "kinetic_energy": "F 80%, Co 20%", "motion": "stretches Co–F"}, {"frequency_cm-1": 413, "symmetry": "Bu (⊥ b)", "relative_intensity": 22, "raman_active": false, "kinetic_energy": "F 73%, Co 26%", "motion": "stretches Co–F"}, {"frequency_cm-1": 414, "symmetry": "Au (∥ b)", "relative_intensity": 0, "raman_active": false, "kinetic_energy": "F 87%", "motion": "stretches Co–F"}, {"frequency_cm-1": 419, "symmetry": "Ag", "relative_intensity": null, "raman_active": true, "kinetic_energy": "F 99%", "motion": "stretches Co–F"}, {"frequency_cm-1": 442, "symmetry": "Ag", "relative_intensity": null, "raman_active": true, "kinetic_energy": "F 93%", "motion": "stretches Co–F"}]}, "structure": {"cell": {"a": 10.75, "b": 6.272, "c": 5.4, "beta": 93.64}, "sites": [["Ag", "4i", 0.2811, 0, 0.9797], ["Co", "2a", 0, 0, 0], ["Co", "4h", 0, 0.2548, 0.5], ["F", "4i", 0.0975, 0, 0.6758], ["F", "4i", 0.3969, 0, 0.3561], ["F", "8j", 0.0978, 0.226, 0.1914]], "relaxed_in": "r²SCAN+U (U = 2.3 eV on Co)", "starting_structure": "a calculated one from the Alexandria database"}, "ground_state": {"method": "r²SCAN+U", "program": "dft", "energy_above_hull_meV_per_atom": 62, "magnetic_order": "ferromagnetic", "kind_of_order_is_decided_in_this_method": false}, "notes_on_the_results": {"notes": ["The second strongest line, at 346 cm⁻¹, is 89% as strong as the strongest, so a small error could make them change places.", "The Born charges, as means over directions and each element's atoms, are 1.35 for Ag, 2.17 for Co and −1.15 for F. A line's dipole needn't follow from the mean Born charges, since their principal values run from −1.46 to −0.67 for F.", "The remaining notes are on the crystal's structure and ground state.", "The magnetic order is undecided, since the lowest states are too close to rank with confidence.", "The gap depends on the order: in r²SCAN+U and on the same k-points, another state, with opposed spins and no net moment, has a gap that is 0.08 eV wider."]}, "run_times": {"this_property": ["r²SCAN+U finite-difference Γ-point phonons with their ground state (13 atoms, 96 k-points, spin-polarised): 8.7 min on 16 vCPUs (Intel Xeon).", "r²SCAN+U single point with Berry-phase polarisation, 24 runs (13 atoms, 150 k-points, spin-polarised): 15 to 80 s each on 16 vCPUs, summing to 17 min.", "HSE06 single point (13 atoms, 30 k-points, spin-polarised): 5.1 min on 16 vCPUs (Intel Xeon).", "HSE06 DFPT permittivity and Born charges with their ground state (13 atoms, 30 k-points, spin-polarised): 33 min on 16 vCPUs (Intel Xeon).", "Together these used 17 vCPU-hours."]}}